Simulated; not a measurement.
{"formula": "ZnBeGe2N4", "space_group": "I-4", "property": "point defect", "of": {"defect": "Be on Zn's site"}, "method": {"name": "r²SCAN supercell at one k-point, searched from several starting structures in PBEsol, corrected for its size, and set against HSE06's band edges", "program": "VASP 6.6.1, with our DFT code for the band edges and the permittivity, and pydefect 0.10.1 for the correction"}, "notes": ["Charges from +2 to −2 were calculated, in a supercell of 80 atoms whose images lie 9.7 Å apart. There, at one mean-value k-point, away from Γ, VASP relaxed twelve defect structures with PBEsol, and then, with r²SCAN, the best at each charge that the defect held. A relaxation stops, often at its first step in the second functional, once it is predicted to gain under 4 meV more in the first or 8 meV in the second, and that gain is counted. One that runs out of steps may have up to 50 meV left. The size correction (after Kumagai and Oba) uses a static permittivity of 9.7 to 9.8 by axis.", "An electron that might trap itself beside it wasn't sought. Only the nearest neighbours are listed, so longer bonds may be left out. HSE06 often makes so wide a gap too narrow, by a few tenths of an eV or, in the widest, by over 2 eV, so levels may lie further from one edge or both than is given, and one just inside the true gap may be missed. The edges' error also passes into the formation energies of charged states, and of those with a shallow or localised carrier.", "The remaining notes are on the crystal's structure and ground state.", "The gap in r²SCAN is typically 20 to 30% too narrow, by our tests."], "caution": "Some of these results are doubtful; see the notes after them.", "structure": {"cell": {"a": 4.352, "c": 8.648}, "sites": [["Zn", "2a", 0, 0, 0], ["Be", "2c", 0, 0.5, 0.25], ["Ge", "2b", 0, 0, 0.5], ["Ge", "2d", 0, 0.5, 0.75], ["N", "8g", 0.2286, 0.2429, 0.3658]], "relaxed_in": "r²SCAN", "starting_structure": "a calculated one from the Open Quantum Materials Database"}, "values": {"host_band_gap_eV": 3.83, "stable_charges": [0], "transition_levels": [], "formation_energy_with_fermi_level_at_valence_band_top_eV": {"0": -0.11}, "formation_energy_with_fermi_level_in_mid_gap_eV": -0.11, "growth_for_these_energies": {"chemical_potentials_from_elements_at_0_K_eV": {"Be": -1.71, "Zn": 0.0}, "in_equilibrium_with": ["the phases into which the crystal would decompose, in its place", "elemental Ge", "elemental Zn", "solid BeGeN₂ from the Materials Project", "solid ZnGeN₂ from the Materials Project"]}}, "ground_state": {"method": "r²SCAN", "program": "our DFT code", "energy_above_hull_meV_per_atom": 38, "magnetic_order": "none"}, "notes_on_the_results": {"notes": ["Its formation energy is below zero at every Fermi level, so either the crystal takes up this defect in bulk, or a competing phase that would limit it isn't listed.", "Aligned by the mean electrostatic potential, HSE06's valence-band top lies 0.63 eV below r²SCAN's, and its conduction-band bottom 0.23 eV above r²SCAN's, whose gap is 2.96 eV with the supercell's settings. Unless it is said below, a deep level stays put while those edges move, so its depth changes by that edge's shift.", "The defect is neutral at every Fermi level, with no level in the gap.", "At a charge of 0, it has 4 N at 1.81 Å, where Zn had 4 N at 2.00 Å.", "By these energies the crystal can't form from N₂ at 1000 K and 1 bar (−1.03 eV for N), so, of the growths that its competing phases allow, the one that needs the least of that gas is taken, whether or not it is the best. These energies put the crystal 38 meV per atom above its competing phases of other formulas, so it is taken as level with them, which narrows the chemical potentials' range or fixes them."], "on_the_method": {"known_error": "This sort of defect wasn't checked systematically, but donors' levels deeper than 0.1 eV were 0.4 eV from measured ones on average, and anion vacancies' 0.6 eV; formation energies were 0.5 eV off for Schottky and Frenkel pairs, nearly all in halides, and a like calculation of neutral oxygen vacancies was 0.8 eV off."}}, "run_times": {"this_property": ["Our DFT code, r²SCAN single point (8 atoms, 128 k-points): 4 s on 4 vCPUs (AMD EPYC 9R45).", "Our DFT code, HSE06 single point (8 atoms, 128 k-points): 15 s on 16 vCPUs (AMD EPYC).", "Our DFT code, r²SCAN single point with band energies (8 atoms, 245 k-points, bands at 4 k-points): 8 s on 4 vCPUs (AMD EPYC).", "Our DFT code, r²SCAN DFPT Γ-point phonons, permittivity and Born charges with their ground state (8 atoms, 6×6×6 k-mesh, further k-points of its own for the field's response): 18 s on 16 vCPUs (AMD EPYC).", "pydefect, finite-size charge corrections, 11 runs: 2 to 3 s each on 4 vCPUs (AMD EPYC), summing to 23 s.", "Its runs, timed or not, include those on the perfect crystal, and any on an element, but not those behind its hull of competing phases."]}}